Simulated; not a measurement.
{"formula": "CaCu3Ga2Sb2O12", "space_group": "Pn-3", "property": "relaxed structure and formation energy", "method": {"name": "r²SCAN", "program": "dft", "known_error": "On oxides and halides in our tests, it missed measured formation enthalpies by 0.07 eV per atom and volumes by 1% on average. Its competing phases and elements may have used one too. Put on one zero, their energies agreed within 0.13 meV per atom in nine of ten, but about one magnetic run in fifty ended in another state."}, "notes": ["A learned potential took the relaxation's first steps, and DFT finished it. No distortion of lower symmetry was looked for, except any that an order of spins or orbitals brings, so the crystal may be unstable against one.", "The values with spin–orbit coupling rest on a further run, with no atom moved and the spins started along c. All the others leave it out.", "The hull is built from a list of measured and predicted phases of these elements, in the same method. Most of those were relaxed by a learned potential and then loosely by DFT, which in a few left the potential's cell as it was.", "In our tests the cohesive energies of 22 transition metals missed by 0.4 eV per atom on average, and a compound carries its elements' errors in proportion.", "Our list of phases has no other structure of this formula, so none was compared.", "The relaxed crystal is itself among the listed phases, one from the Materials Project.", "r²SCAN can choose the wrong magnetic order, or give one to a crystal that really has none."], "caution": "Some of these results are doubtful; see the notes after them.", "values": {"formation_energy_eV_per_atom": -1.653, "energy_above_hull_meV_per_atom": 32, "cohesive_energy_eV_per_atom": 4.58, "band_gap_eV": 1.82, "gap_is_direct": false, "least_direct_gap_eV": 2.1, "density_g_per_cm3": 6.45, "volume_Å3_per_atom": 10.37, "magnetic_order": "ferromagnetic", "kind_of_order_is_decided_in_this_method": true, "net_moment_μB_per_formula_unit": 3.0, "formation_energy_with_spin_orbit_eV_per_atom": -1.649, "band_gap_with_spin_orbit_eV": 1.81, "dimensions_of_bonding": 3, "is_polar": false, "nearest_neighbours_Å": {"Cu–O": 1.97, "Ga–O": 1.98, "Sb–O": 1.99, "Ca–O": 2.63}, "neighbours": {"Ca": "12 O at 2.63 Å [CaO₁₂ icosahedron]", "Cu": "8 O (4 at 1.97 and 4 at 2.82 Å) [CuO₄ square, angles 84 to 96°; 4 more O at 3.31 Å]", "Ga": "6 O at 1.98 Å [GaO₆ octahedron]", "Sb": "6 O at 1.99 Å [SbO₆ octahedron]", "O": "2 Cu at 1.97 and 2.82 Å, 1 Ga at 1.98 Å, 1 Sb at 1.99 Å and 1 Ca at 2.63 Å"}, "shortest_distances_of_other_pairs_Å": {"Ca–Ga": 3.23, "Ca–Sb": 3.23, "Cu–Ga": 3.23, "Cu–Sb": 3.23, "Ca–Cu": 3.73, "Cu–Cu": 3.73, "Ga–Sb": 3.73}, "lowest_mixture_of_other_formulas": [{"formula": "CaSb2O6", "space_group": "P-31m", "share_of_atoms": 0.45, "formation_energy_eV_per_atom": -2.07, "structure_is_from": "the Materials Project"}, {"formula": "CuO", "space_group": "C2/c", "share_of_atoms": 0.3, "formation_energy_eV_per_atom": -0.771, "structure_is_from": "the Materials Project"}, {"formula": "Ga2O3", "space_group": "C2/m", "share_of_atoms": 0.25, "formation_energy_eV_per_atom": -2.087, "structure_is_from": "the Materials Project"}], "energy_above_that_mixture_meV_per_atom": 32}, "structure": {"origin_choice": 2, "cell": {"a": 7.458}, "sites": [["Ca", "2a", 0.25, 0.25, 0.25], ["Cu", "6d", 0.25, 0.75, 0.75], ["Ga", "4b", 0, 0, 0], ["Sb", "4c", 0.5, 0.5, 0.5], ["O", "24h", 0.0543, 0.573, 0.7498]], "relaxed_in": "r²SCAN", "before_relaxation": {"source": "a calculated one from the Open Quantum Materials Database", "space_group": "Pn-3", "origin_choice": 2, "cell": {"a": 7.475}, "sites": [["Ca", "2a", 0.25, 0.25, 0.25], ["Cu", "6d", 0.25, 0.75, 0.75], ["Ga", "4b", 0, 0, 0], ["Sb", "4c", 0.5, 0.5, 0.5], ["O", "24h", 0.0543, 0.5743, 0.7492]]}}, "notes_on_the_results": {"notes": ["Through its 12 O, Ca shares faces with 4 Ga and 4 Sb, edges with 6 Cu, and corners with 12 Cu. Through its 8 O, Cu shares edges with 2 Ca, 4 Cu, 4 Ga and 4 Sb, and corners with 4 Ca. Through its 6 O, Ga shares faces with 2 Ca, edges with 6 Cu, and corners with 6 Sb. Through its 6 O, Sb shares faces with 2 Ca, edges with 6 Cu, and corners with 6 Ga.", "The formation energy is relative to fcc Ca, fcc Cu, α-Ga, rhombohedral Sb and O₂ molecules.", "The band gap runs from the top of the valence bands at Γ in the majority spin to the bottom of the conduction bands at a point near k = (0.5, 0.5, 0.25) in the other. The least direct gap within one spin lies at Γ. Here k is in the reciprocal axes of the conventional cell.", "Without a U, the gap in r²SCAN of a compound with moments on an open d shell can be several times too narrow."]}, "run_times": {"relaxation_and_ground_state": ["The learned potential PET-MAD, first guess at the structure, which DFT may not use (40 atoms): 17 s on 4 vCPUs (AMD EPYC).", "r²SCAN single point, 5 runs (40 atoms): from 10 s (3×3×3 k-mesh, light settings) to 24 s (3×3×3 k-mesh, spin-polarised, light settings) on 4 vCPUs (AMD EPYC), summing to 89 s.", "r²SCAN single point, 14 runs (spin-polarised): from 10 s (40 atoms, 3×3×3 k-mesh, light settings) to 1.7 min (80 atoms, 64 k-points) on 16 vCPUs (AMD EPYC), summing to 7.5 min.", "r²SCAN relaxation (40 atoms, 3×3×3 k-mesh, spin-polarised, 5 steps): 13 s on 16 vCPUs (AMD EPYC).", "r²SCAN single point with band energies, 3 runs (40 atoms, spin-polarised): from 21 s (3×3×3 k-mesh, bands at 12 k-points) to 32 s (128 k-points, bands at 16 k-points) on 16 vCPUs (AMD EPYC), summing to 81 s.", "r²SCAN+SOC single point with band energies (40 atoms, 3×3×3 k-mesh, bands at 12 k-points): 6.6 min on 16 vCPUs (AMD EPYC).", "Together these used 4.3 vCPU-hours."]}}